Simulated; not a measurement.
{"formula": "K3Ag2CeCl9", "space_group": "P-3m1", "property": "spin–orbit splittings at the band edges", "method": {"name": "r²SCAN with spin–orbit coupling", "program": "dft", "known_error": "In our tests on 11 semiconductors with no atom heavier than tellurium, r²SCAN's split-off energies were typically 5% under the measured ones (in Carrier and Wei, arXiv:cond-mat/0403409), while its gaps are usually too narrow, and its spin splittings have had only one test against measurement (Sakano et al., arXiv:1205.3005)."}, "notes": ["The bands, and so the gap, were made self-consistent with spin–orbit coupling, with no atom moved.", "The crystal has an inversion, which with time reversal keeps every level twofold, so no band's spins are split.", "The remaining notes are on the crystal's structure and ground state.", "r²SCAN+rVV10 puts Cu's and Ag's filled d levels too high, so such a compound's gap is typically 1 to 2 eV too narrow, and can close."], "values": {"r²SCAN_gap_without_the_coupling_eV": 0.24, "r²SCAN_gap_with_the_coupling_eV": 0.2, "valence_top_at": "Γ", "conduction_bottom_at": "A", "valence_spin_splitting_meV": 0, "valence_spin_splitting_coefficient_α_eV_Å": 0, "conduction_spin_splitting_meV": 0, "conduction_spin_splitting_coefficient_α_eV_Å": 0}, "structure": {"cell": {"a": 7.368, "c": 9.367}, "sites": [["K", "1a", 0, 0, 0], ["K", "2d", "1/3", "2/3", 0.2482], ["Ag", "2d", "1/3", "2/3", 0.8403], ["Ce", "1b", 0, 0, 0.5], ["Cl", "3e", 0.5, 0, 0], ["Cl", "6i", 0.1652, 0.8348, 0.6682]], "relaxed_in": "r²SCAN+rVV10", "starting_structure": "a calculated one from the Alexandria database"}, "ground_state": {"method": "r²SCAN+rVV10", "program": "dft", "energy_above_hull_meV_per_atom": 64, "magnetic_order": "none"}, "notes_on_the_results": {"notes": ["Without the coupling, neither edge is a threefold level that lies clear of the other bands, so no split-off energy is given."]}, "run_times": {"this_property": ["r²SCAN single point, 2 runs (15 atoms): 15 s (18 k-points) and 30 s (100 k-points) on 4 vCPUs (Intel Xeon).", "r²SCAN single point with band energies (15 atoms, 72 k-points, bands at 38 k-points): 15 s on 16 vCPUs (Intel Xeon).", "r²SCAN single point with band energies (15 atoms, 72 k-points, bands at 6 k-points): 30 s on 4 vCPUs (Intel Xeon).", "r²SCAN+SOC single point with band energies (15 atoms, 36 k-points, with a search for the band edges over many further k-points): 30 s on 16 vCPUs (Intel Xeon).", "Together these used 17 vCPU-minutes."]}}